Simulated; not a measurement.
{"formula": "C7H5Cl2O2Re", "space_group": "P2_1/m", "property": "electric field gradients and quadrupole couplings", "method": {"name": "r²SCAN+rVV10", "program": "dft", "known_error": "In our tests on 74 crystals, 83 quadrupole couplings of various elements lay typically 10% from the measured ones, and within 25% four times in five, though small ones can be far off."}, "notes": ["The gradients are for atoms at rest. Vzz is the tensor's principal value of largest size. A coupling is the size of eQVzz/h, for the isotope's tabulated quadrupole moment Q (Stone, IAEA, INDC(NDS)-0833, 2021). A site's number counts its element's sites in the structure's order. The gradients are calculated with harder PAW data than usual, which can change the gradients at elements other than Re by about a tenth.", "Spin–orbit coupling is left out, which can move the gradients at and beside Re. In our tests it moved some heavy elements' by next to nothing, and Bi's in Bi₂Se₃ by over half.", "Our tests had no ²H. Where water or a CH₃, NH₃ or NH₄ group turns, a measured coupling is an average, and can be far smaller.", "The remaining notes are on the crystal's structure and ground state.", "In a crystal of molecules, the gap in r²SCAN+rVV10 was typically 35 to 45% narrower than by G₀W₀ in our tests."], "caution": "Some of these results are doubtful; see the notes after them.", "values": {"sites": {"Re": {"Vzz_1e21_V_per_m2": 18.8, "asymmetry": 0.36, "Vzz_axis": "at 89° to its shortest bond (to C)", "isotope": "187Re", "quadrupole_coupling_size_MHz": 884, "highest_NQR_line_MHz": 259}, "H1": {"Vzz_1e21_V_per_m2": 2.72, "asymmetry": 0.03, "isotope": "2H", "quadrupole_coupling_size_MHz": 0.188, "highest_NQR_line_MHz": 0.142}, "H2": {"Vzz_1e21_V_per_m2": 2.68, "asymmetry": 0.04, "isotope": "2H", "quadrupole_coupling_size_MHz": 0.185, "highest_NQR_line_MHz": 0.141}, "H3": {"Vzz_1e21_V_per_m2": 2.79, "asymmetry": 0.04, "isotope": "2H", "quadrupole_coupling_size_MHz": 0.192, "highest_NQR_line_MHz": 0.146}, "C1": {"Vzz_1e21_V_per_m2": 3.66, "asymmetry": 0.52}, "C2": {"Vzz_1e21_V_per_m2": 3.79, "asymmetry": 0.45}, "C3": {"Vzz_1e21_V_per_m2": 4.36, "asymmetry": 0.32}, "C4": {"Vzz_1e21_V_per_m2": -7.23, "asymmetry": 0.15}, "O": {"Vzz_1e21_V_per_m2": -0.89, "asymmetry": 0.91, "isotope": "17O", "quadrupole_coupling_size_MHz": 0.553, "highest_NQR_line_MHz": 0.148}, "Cl": {"Vzz_1e21_V_per_m2": 21.6, "asymmetry": 0.08, "isotope": "35Cl", "quadrupole_coupling_size_MHz": 42.8, "highest_NQR_line_MHz": 21.4}}}, "structure": {"cell": {"a": 6.127, "b": 11.831, "c": 6.129, "beta": 106.59}, "sites": [["Re", "2e", 0.0247, 0.25, 0.4919], ["H", "2e", 0.632, 0.25, 0.6639], ["H", "4f", 0.098, 0.5656, 0.2395], ["H", "4f", 0.3364, 0.1367, 0.9259], ["C", "2e", 0.8152, 0.25, 0.7307], ["C", "4f", 0.0408, 0.6525, 0.2184], ["C", "4f", 0.1888, 0.1907, 0.8755], ["C", "4f", 0.1687, 0.6471, 0.7169], ["O", "4f", 0.2829, 0.585, 0.844], ["Cl", "4f", 0.3001, 0.1165, 0.418]], "relaxed_in": "r²SCAN+rVV10", "starting_structure": "a measured one from the Crystallography Open Database"}, "ground_state": {"method": "r²SCAN+rVV10", "program": "dft", "energy_above_hull_meV_per_atom": 233, "magnetic_order": "none"}, "notes_on_the_results": {"notes": ["By Löwdin's projections, Re's d orbitals hold 5.65 electrons, and dxy + dx²−y² − (dxz + dyz)/2 − dz² is +0.09, with z along the axis of Vzz. These counts move charge from anions to cations, so they compare only between sites with like neighbours, and to about 0.03 electron. A positive imbalance makes Vzz more positive, but uneven p orbitals, which aren't counted, often outweigh it.", "Where the asymmetry is near 1, Vzz's sign and axis say little.", "The remaining notes are on the crystal's structure and ground state.", "Its volume ends 7% smaller than in the measured structure from which it began. The calculation leaves out thermal and zero-point expansion."]}, "run_times": {"this_property": ["r²SCAN+rVV10 single point with electric field gradients (34 atoms, 108 k-points, 800 eV cutoff): 43 s on 16 vCPUs (AMD EPYC).", "r²SCAN+rVV10 single point (34 atoms, 108 k-points): 17 s on 16 vCPUs (AMD EPYC).", "Together these used 16 vCPU-minutes."]}}